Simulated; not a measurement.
{"formula": "Au3Ge2", "space_group": "Cmcm", "property": "relaxed structure and formation energy", "method": {"name": "r²SCAN", "program": "dft", "known_error": "On alloys and other crystals with few anions or none in our tests, it missed measured formation enthalpies by 0.05 eV per atom and volumes by 1.5% on average. Its competing phases and elements may have used any of our builds. Put on one zero, their energies agreed within 0.13 meV per atom in nine of ten, but about one magnetic run in fifty ended in another state."}, "notes": ["A learned potential took the relaxation's first steps, and DFT finished it. No distortion of lower symmetry was looked for, except any that an order of spins or orbitals brings, so the crystal may be unstable against one.", "The values with spin–orbit coupling rest on a further run, with no atom moved. All the others leave it out.", "The hull is built from a list of measured and predicted phases of these elements, in the same method. Most of those were relaxed by a learned potential and then loosely by DFT, which in a few left the potential's cell as it was.", "In our tests the cohesive energies of 22 transition metals missed by 0.4 eV per atom on average, and a compound carries its elements' errors in proportion.", "The states at the Fermi level are averaged over about 0.1 eV.", "A label such as Au1 counts that element's sites, in the structure's order.", "The formation energy is relative to fcc Au and diamond Ge."], "structure": {"cell": {"a": 3.846, "b": 12.801, "c": 7.704}, "sites": [["Au", "4c", 0, 0.4633, 0.25], ["Au", "8f", 0, 0.3368, 0.5653], ["Ge", "4a", 0, 0, 0], ["Ge", "4c", 0, 0.259, 0.25]], "relaxed_in": "r²SCAN", "before_relaxation": {"source": "a calculated one from the Alexandria database", "space_group": "Cmcm", "cell": {"a": 3.907, "b": 12.807, "c": 7.871}, "sites": [["Au", "4c", 0, 0.4655, 0.25], ["Au", "8f", 0, 0.3354, 0.5645], ["Ge", "4a", 0, 0, 0], ["Ge", "4c", 0, 0.2592, 0.25]]}}, "values": {"formation_energy_eV_per_atom": 0.126, "energy_above_hull_meV_per_atom": 126, "cohesive_energy_eV_per_atom": 3.48, "band_gap_eV": 0.0, "states_at_fermi_level_per_eV_per_atom": 0.36, "unenhanced_sommerfeld_coefficient_mJ_per_K2_per_mol_of_atoms": 0.85, "density_g_per_cm3": 12.89, "volume_Å3_per_atom": 18.97, "magnetic_order": "none", "formation_energy_with_spin_orbit_eV_per_atom": 0.118, "band_gap_with_spin_orbit_eV": 0.0, "states_at_fermi_level_with_spin_orbit_per_eV_per_atom": 0.36, "dimensions_of_bonding": 3, "is_polar": false, "nearest_neighbours_Å": {"Au–Ge": 2.62}, "neighbours": {"Au1": "5 Ge (1 at 2.62 and 4 at 2.76 Å) and 4 Au (2 at 2.92 and 2 at 2.93 Å)", "Au2": "5 Ge (1 at 2.62, 2 at 2.69 and 2 at 2.88 Å) and 5 Au at 2.85 to 3.11 Å", "Ge1": "8 Au (4 at 2.76 and 4 at 2.88 Å) [distorted cube]", "Ge2": "7 Au (3 at 2.62 and 4 at 2.69 Å)"}, "shortest_distances_of_other_pairs_Å": {"Ge–Ge": 3.83}, "lowest_mixture_of_other_formulas": [{"formula": "Au", "share_of_atoms": 0.6}, {"formula": "Ge", "share_of_atoms": 0.4}], "energy_above_that_mixture_meV_per_atom": 126}, "notes_on_the_results": {"notes": ["Another structure of this formula, one from Alexandria in space group P-1, lies 9 meV per atom below the crystal. That structure has a formation energy of 0.117 eV per atom and 18.9 Å³ per atom, and is listed with 10 atoms in its primitive cell. On its own mesh of k-points, that structure's gap is zero in r²SCAN.", "No lower state came from starting with parallel spins."]}, "run_times": {"relaxation_and_ground_state": ["The learned potential PET-MAD, first guess at the structure, which DFT may not use (10 atoms): 9 s on 4 vCPUs (AMD EPYC).", "r²SCAN single point, 5 runs (10 atoms): from 12 s (48 k-points, spin-polarised) to 37 s (540 k-points) on 4 vCPUs (Intel Xeon), summing to 1.8 min.", "r²SCAN relaxation, 2 runs (10 atoms): 21 s (240 k-points, 6 steps) and 23 s (540 k-points, 5 steps) on 16 vCPUs (Intel Xeon).", "r²SCAN single point with band energies (10 atoms, 240 k-points, bands at 208 k-points): 12 s on 16 vCPUs (Intel Xeon).", "r²SCAN single point with density of states (10 atoms, 108 k-points, 864-point k-mesh for the density of states): 15 s on 16 vCPUs (Intel Xeon).", "r²SCAN+SOC single point with density of states (10 atoms, 108 k-points, 864-point k-mesh for the density of states): 45 s on 16 vCPUs (Intel Xeon).", "Together these used 39 vCPU-minutes."]}}